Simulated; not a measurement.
{"formula": "Ba3LaBiS6", "space_group": "R-3c", "property": "Bader charges", "method": {"name": "r²SCAN+rVV10, with Bader's analysis of the density", "program": "our DFT code", "known_error": "In our tests on over 100 crystals, our DFT code's and VASP's mean charges of an element differed by 0.01 e in the median, and by about 0.3 e at most, in perchlorates, where our DFT code's match a calculation with all the electrons."}, "notes": ["A Bader charge is not an oxidation state: in a salt it's usually smaller, and in an alloy it also counts how the atoms share the space.", "Our own script averages the atoms' charges, and gives any maximum of the density on a bond between two like atoms of a non-metal or metalloid to those atoms.", "The values leave out spin–orbit coupling.", "The remaining notes are on the crystal's structure and ground state.", "Without spin–orbit coupling, the gap in r²SCAN+rVV10 of a compound of Pb, Bi or Po can be far wider than the real one, as it is in PbTe and Bi₂Te₃.", "With spin–orbit coupling a gap in r²SCAN+rVV10 is usually too narrow, so it needn't be nearer the real one than the gap without."], "structure": {"cell": {"a": 12.252, "c": 14.537}, "sites": [["Ba", "18e", 0.3806, 0, 0.25], ["La", "6a", 0, 0, 0.25], ["Bi", "6b", 0, 0, 0], ["S", "36f", 0.0273, 0.1911, 0.3822]], "relaxed_in": "r²SCAN+rVV10", "starting_structure": "a guess, made by putting other elements into another crystal's structure, and relaxing or resizing it with learned potentials"}, "values": {"mean_charges_e": {"Ba": 1.5, "La": 1.88, "Bi": 1.28, "S": -1.28}, "mean_basin_volumes_Å3": {"Ba": 27.1, "La": 22.5, "Bi": 20.2, "S": 31.8}}, "ground_state": {"method": "r²SCAN+rVV10", "program": "our DFT code", "energy_above_hull_meV_per_atom": 0, "magnetic_order": "none"}, "run_times": {"this_property": ["Our DFT code, r²SCAN+rVV10 single point with Bader charges (22 atoms, 80 k-points): 13 s on 16 vCPUs (AMD EPYC)."]}}